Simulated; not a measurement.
{"property": "capture of carriers at a defect's level", "host": "wurtzite GaN", "formula": "GaN", "space_group": "P6_3mc", "defect": "Cd on a site of Ga next to Si on a site of Ga", "symbol": "Cd_Ga–Si_Ga", "level": "(+1/0)", "series": ["Capture at the levels of Cd_Ga–Si_Ga in wurtzite GaN", "Capture at the (+1/0) level of Cd_Ga in wurtzite GaN, alone and with a neighbouring defect", "Capture at the (+1/0) level of Si_Ga in wurtzite GaN, alone and with a neighbouring defect"], "method": "Every value is calculated by DFT, and not measured, in our plane-wave PAW DFT code. Each is under its method's name: the screened hybrid HSE06; DD-r²SCAN, which is r²SCAN with a share of 1/ε∞ = 0.184 of unscreened exact exchange; the middle-range hybrid HISS; or plain r²SCAN, whose gap is too narrow. The cell has 156 sites, on r²SCAN's lattice, with one mean-value k-point and smooth cutoffs centred on 480 eV (HSE06 and HISS) and 510 eV (DD-r²SCAN and r²SCAN). Each charge's start came from a search of many sites, shapes and spins in r²SCAN and HSE06, on an earlier build. HSE06 relaxed those starts. To find two states that a downhill path joins, one charge's structure is then given the other charge and relaxed. Each method relaxed both states at those spins, and followed each along the line through the minima, with closed shells kept unpolarised. Lower electronic states were searched for at both minima's structures, and not at the other points. The points take a looser SCF tolerance than the default, which moved a test's energy by under 0.2 meV. Where the carrier leaves its orbital on the defect, the difference of the two curves is extended as a straight line. Levels have Kumagai and Oba's correction (Phys. Rev. B 89, 195205), and count from that method's own band edges. The ions beyond the cell are added, as a second vibration that a point charge displaces, to the relaxation energies, Huang–Rhys factors, light, barriers and cross-sections. Cross-sections follow Alkauskas, Yan and Van de Walle (Phys. Rev. B 90, 075202), on each method's anharmonic curves. All take HSE06's electron–phonon coupling with the bands within 26 meV of the edge, uncorrected for the cell's charge, and a point charge's Sommerfeld factor at HSE06's harmonic mean mass. That analysis is by our own code. There is no spin–orbit coupling, dispersion term, vibrational entropy or narrowing of the gap by vibrations.", "lab_check": {"result": "This kind missed most of the marks that were set before it was compared with measurements. Only its levels passed. The figures are HSE06's, mostly for Si, Ge and GaN, and no gate oxide or silicon nitride was checked.", "levels": "Passed in HSE06 and DD-r²SCAN, and missed in the other two. 55 of 57 were found, and missed by 0.13 eV on average (10% of the gap), and by up to 0.67. DD-r²SCAN's missed by 0.13, HISS's by 0.18 and r²SCAN's by 0.28. Differences within a host missed by 0.14 eV, which is 90% of their mean size, though those over 0.2 eV had the right sign in 93% of pairs. The only three in oxides (Ga₂O₃ and ZnO) were all about 0.4 eV too shallow (34 to 71% of their depth). HSE06's gaps of GaN and AlN are 8% too narrow, and the other hybrids' 5 to 16% too wide. Oxides' gaps may be further off.", "relaxation_energies": "Missed. 20 were too large by 0.17 eV on average (53% of the measured mean), as an offset and not a factor, and the other hybrids' were larger still. In GaN about 0.07 eV of that comes from how the measured ones are defined. Changes within a host were good to 28%, and those over 0.1 eV had the right sign in 96% of pairs. Ten phonon energies were 37% too low, largely as they leave out the ions beyond the cell.", "light": "Missed. All 16 energies were too low, by 0.45 eV on average (17%; DD-r²SCAN's missed by 12% and HISS's by 11%) and by up to 1.3 in ZnO, though changes over 0.2 eV within a host all had the right sign. Ten widths in GaN were within 11% on average, but their order was unreliable.", "cross_sections": "Missed badly. 30 of 44 got a value. The 16 that release under three times their relaxation energy were off by a median factor of 10, and by up to 10⁵. The other 14 were off by a median factor of about 6,000, and by up to 10¹⁰ or more, nearly all too low, as were all 7 at attractive centres.", "barriers": "Missed. The cross-sections' own had a value for only 11, which missed by 0.02 eV on average, or as much as their size. Of the 16 classical barriers on the curves, 8 were under 0.1 eV, and the rest were 0.12 to 2.3 eV. So a high barrier or a small cross-section here doesn't show that the real capture is slow."}, "known_error": "A random sample, of 69 levels of 25 defects, was repeated in HSE06 in a cell about twice as large, at one k-point. In gaps over 2 eV the levels moved by 0.3% of the gap on average, the relaxation energies by 1.5% of their mean and the barriers by 5% of theirs. In narrower gaps those were 1.3%, 7% and 27%, the last mostly in a few cases. Cross-sections typically moved under twofold, but at worst by over 10⁵ (in Ge). By the later, fuller set of those repeats, about one in nine distances between the minima, and one in seven Huang–Rhys factors, moved by 10% or more. Searching 26 crossings in all coordinates changed their barriers by about 20% of their mean, and lowered 5 by over 0.1 eV. In a small cell, VASP's HSE06 repeated 172 sums of the two relaxation energies to 0.3% of their mean in the wider gaps, and to 0.5% in the narrower. In one more it ended in another electronic state, and was 55% higher. A barrier that rests on an extended curve is rough. Searching 61 defects again, with three times the random moves, found a lower state at 7 of their 183 stable charges (4%).", "definitions": "Q is the mass-weighted distance along the straight line from the higher charge's minimum (x = 0) to the lower's (x = 1). A charge's relaxation energy is its energy at the other's structure above its own minimum. Its phonon energy is from the cell's curvature along Q about that minimum, and its Huang–Rhys factor counts the phonons in its relaxation. A barrier on the curves is the least classical energy at which the two states meet, with the carrier at its band's edge. Tunnelling or a crossing off the line can make a real activation energy far lower, and a repulsive centre's field adds to it. Marcus's is (released − λ)²/4λ, for the mean relaxation energy λ, where the two are within twofold. A capture is inverted if it releases more than the final charge's relaxation energy. Light's energies are vertical ones, between the level and that band's edge. They're given where they lie in the gap and both charges keep the carrier on the defect, and don't show that it glows. A width is at half height, for a Gaussian. It takes one vibration along the line for all those in the cell, and so is narrower than they would give wherever soft and stiff ones both take part. A cross-section is for direct capture by many phonons alone, into one final structure, and is the coefficient over √(3kT/m), with the density-of-states mass. It leaves out capture through excited or hydrogen-like states, other vibrations, Auger capture and light, so a real one can be far larger. The carrier is taken to be in its band, though many oxides trap holes by themselves. A host's atom between the sites, with an empty site beside it, has sometimes just swung aside by about 1 Å, with its bonds whole. A small v is a vacancy.", "notes_with_values_in_HSE06_unless_they_name_another_method": ["Some of these results are doubtful; see the notes after them."], "band_gap_eV": {"HSE06": 3.21, "DD-r²SCAN": 3.69, "HISS": 4.06, "r²SCAN": 2.36}, "level_above_valence_band_eV": {"HSE06": 0.11, "DD-r²SCAN": 0.36, "HISS": 0.39, "r²SCAN": -0.12}, "distance_between_the_minima_u½Å": {"HSE06": 1.43, "DD-r²SCAN": 1.57, "HISS": 1.89, "r²SCAN": 0.58}, "longest_move_of_an_atom_Å": {"HSE06": 0.08, "DD-r²SCAN": 0.09, "HISS": 0.12, "r²SCAN": 0.02}, "part_of_each_relaxation_energy_from_ions_beyond_the_cell_eV": 0.14, "states": [{"charge": 1, "net_spin_μB": 1, "structure_in_HSE06": "One Cd lies on a 4-fold site of Ga, with 4 N at 2.13 to 2.28 Å. One Si lies on a 4-fold site of Ga, with 4 N at 1.74 to 1.80 Å. Those two atoms are 3.22 Å apart.", "relaxation_is_a_rough_one_from_an_extended_curve_in": "HSE06 and DD-r²SCAN", "relaxation_energy_eV": {"HSE06": 0.34, "DD-r²SCAN": 0.4, "HISS": 0.54, "r²SCAN": 0.18}, "phonon_energy_meV": {"HSE06": 30, "DD-r²SCAN": 31, "HISS": 31, "r²SCAN": 29}, "Huang_Rhys_factor": {"HSE06": 8.2, "DD-r²SCAN": 9.9, "HISS": 14.0, "r²SCAN": 2.8}}, {"charge": 0, "net_spin_μB": 0, "structure_in_HSE06": "One Cd lies on a 4-fold site of Ga, with 4 N at 2.16 to 2.22 Å. One Si lies on a 4-fold site of Ga, with 4 N at 1.73 to 1.80 Å. Those two atoms are 3.22 Å apart.", "relaxation_energy_eV": {"HSE06": 0.47, "DD-r²SCAN": 0.53, "HISS": 0.68, "r²SCAN": 0.2}, "phonon_energy_meV": {"HSE06": 37, "DD-r²SCAN": 37, "HISS": 37, "r²SCAN": 39}, "Huang_Rhys_factor": {"HSE06": 10.0, "DD-r²SCAN": 12.0, "HISS": 16.0, "r²SCAN": 3.1}}], "electron_capture": {"reaction": "Cd_Ga–Si_Ga(+1) + e⁻ → Cd_Ga–Si_Ga(0)", "centre": "attractive", "energy_released_eV": {"HSE06": 3.11, "DD-r²SCAN": 3.33, "HISS": 3.67, "r²SCAN": 2.48}, "barrier_rests_on_an_extended_curve_in": "r²SCAN", "barrier_on_the_curves_eV": {"HSE06": 2.46, "DD-r²SCAN": "over 2.5", "HISS": "over 2.5", "r²SCAN": "over 2.5"}, "Marcus's_barrier_eV": {"HSE06": "over 2.5", "DD-r²SCAN": "over 2.5", "HISS": "over 2.5", "r²SCAN": "over 2.5"}, "emitted_light_eV": {"HSE06": 2.64, "DD-r²SCAN": 2.8, "HISS": 2.99, "r²SCAN": 2.28}, "its_width_at_0_K_eV": {"HSE06": 0.39, "DD-r²SCAN": 0.4, "HISS": 0.43, "r²SCAN": 0.3}, "doubts_on_the_cross_section": "In HSE06 the capture releases over three times its relaxation energy, where one vibration gives far too little, and other routes usually take over. The coupling along the line is very weak, as it is where symmetry forbids it, so other vibrations, or a band just past the edge, may carry the capture. An attractive centre often captures much faster through its hydrogen-like states.", "direct_multiphonon_cross_section_at_300_K_cm²": {"HSE06": "under 1e-24", "DD-r²SCAN": "under 1e-24", "HISS": "under 1e-24", "r²SCAN": "under 1e-24"}, "in_HSE06": {"coupling_eV_per_u½Å": 0.0006, "coupling_taken_at": "Cd_Ga–Si_Ga(+1)", "Sommerfeld_factor_at_300_K": 7.4}}, "hole_capture": {"reaction": "Cd_Ga–Si_Ga(0) + h⁺ → Cd_Ga–Si_Ga(+1)", "centre": "neutral", "energy_released_eV": {"HSE06": 0.11, "DD-r²SCAN": 0.36, "HISS": 0.39, "r²SCAN": -0.12}, "barrier_rests_on_an_extended_curve_in": "DD-r²SCAN", "barrier_on_the_curves_eV": {"HSE06": 0.05, "DD-r²SCAN": 0.0, "HISS": 0.01, "r²SCAN": 0.13}, "Marcus's_barrier_eV": {"HSE06": 0.05, "DD-r²SCAN": 0.01, "HISS": 0.02, "r²SCAN": 0.13}, "absorbed_light_that_frees_the_carrier_eV": {"HSE06": 0.58, "DD-r²SCAN": 0.89, "HISS": 1.07, "r²SCAN": 0.09}, "direct_multiphonon_cross_section_at_300_K_cm²": {"HSE06": 1.8e-16, "DD-r²SCAN": 1.2e-15, "HISS": 9.9e-16, "r²SCAN": 5.2e-19}, "its_range_among_the_hybrids_in_decades": 0.8, "in_HSE06": {"coupling_eV_per_u½Å": 0.011, "coupling_taken_at": "Cd_Ga–Si_Ga(+1)", "Sommerfeld_factor_at_300_K": 1.0, "coefficient_at_300_K_cm³_per_s": 1.8e-09, "cross_section_cm²": {"150 K": 2.2e-16, "450 K": 1.7e-16}, "its_activation_energy_near_300_K_eV": 0.0}}, "agreement_between_methods": {"the_level_lies": {"in the gap's lower half": "HSE06, DD-r²SCAN and HISS", "outside the gap": "r²SCAN"}, "the_lower_barrier_on_the_curves_is": {"the hole's": "HSE06, DD-r²SCAN, HISS and r²SCAN"}, "the_electron's_capture_is": {"inverted": "HSE06, DD-r²SCAN, HISS and r²SCAN"}, "the_hole's_capture_is": {"not inverted": "HSE06, DD-r²SCAN, HISS and r²SCAN"}, "range_of_λ_among_the_hybrids_as_percent_of_its_mean": 41}, "atoms_in_HSE06": {"orbital_that_takes_the_carrier": "By Löwdin's projections at x = 0.5 and one k-point, which can make like atoms differ, it has 43% on N7 (mostly p), 7% on N5 (mostly p), 6% on N6 (mostly p) and 5% on Cd1 (mostly d), and 10% on the half of the atoms that is furthest from the defect.", "bonds_and_near_distances_that_change_most_Å_from_+1_to_0": ["N7–Cd1 2.281 → 2.173", "N7–Ga1 1.946 → 1.889", "Ga3–N7 1.951 → 1.900", "N7–Ga2 1.955 → 1.904", "N1–Cd1 2.183 → 2.224", "N4–Ga1 1.986 → 2.020"], "columns": "atom | place at x = 0, in Å from the defect's middle | move to x = 1, in Å | moments at x = 0 and 1, in μB | Bader charges likewise", "nearest_atoms": ["Cd1 | 0.81 1.39 -0.03 | 0.01 0.01 0.08 | 0.07 0.00 | 1.04 1.01", "Si1 | -0.81 -1.39 0.03 | 0.00 0.01 0.00 | 0.00 0.00 | 3.12 3.12", "N1 | -0.95 0.22 -0.59 | 0.00 0.00 -0.02 | 0.02 0.00 | -1.90 -1.93", "N2 | -2.25 -2.26 -0.54 | 0.00 0.00 0.00 | 0.00 0.00 | -1.92 -1.92", "N3 | 0.68 -2.21 -0.54 | 0.00 0.00 0.00 | 0.00 0.00 | -1.92 -1.92", "N4 | -0.78 -1.37 1.83 | 0.00 0.01 0.00 | 0.00 0.00 | -1.91 -1.92", "N5 | 0.82 3.44 -0.63 | 0.00 0.00 -0.04 | 0.06 0.00 | -1.61 -1.65", "N6 | 2.59 0.38 -0.63 | 0.00 0.00 -0.03 | 0.05 0.00 | -1.62 -1.66", "N7 | 0.83 1.40 2.25 | -0.01 0.00 -0.03 | 0.52 0.00 | -1.35 -1.66", "Ga1 | -0.82 0.45 2.63 | 0.05 0.03 0.02 | 0.01 0.00 | 1.69 1.69", "Ga2 | 0.83 3.31 2.67 | 0.00 -0.06 0.00 | 0.01 0.00 | 1.69 1.69", "Ga3 | 2.48 0.45 2.67 | -0.06 0.03 0.01 | 0.01 0.00 | 1.69 1.69"]}, "curves_in_HSE06": {"columns": "x | Q in u½Å | the cell's energy in eV above its own minimum, of Cd_Ga–Si_Ga(+1) | of Cd_Ga–Si_Ga(0). Brackets mark a point that the curve leaves out, as one charge's electrons are changing their state there or before it, and a dash one that wasn't obtained.", "points": ["-3.36 | -4.82 | 2.591 | 5.338", "-2.46 | -3.52 | 1.395 | 3.484", "-1.61 | -2.31 | 0.602 | 2.064", "-0.81 | -1.16 | 0.150 | 1.027", "0.00 | 0.00 | 0.000 | 0.325", "0.25 | 0.36 | 0.013 | 0.185", "0.50 | 0.72 | 0.052 | 0.083", "0.75 | 1.07 | 0.111 | 0.021", "1.00 | 1.43 | (0.180) | 0.000", "1.65 | 2.36 | (0.398) | 0.147", "2.30 | 3.29 | – | 0.613", "2.94 | 4.21 | – | 1.414", "3.59 | 5.14 | – | 2.617"]}, "repeats": {"HSE06_in_72_sites_at_one_k_point": {"note": "A relaxation energy is a rough one, from an extended curve.", "level_above_valence_band_eV": 0.12, "distance_u½Å": 1.23, "relaxation_energies_eV": [0.35, 0.45], "barriers_eV": {"electron": "over 2.5", "hole": 0.04}}, "HSE06_in_312_sites_at_one_k_point": {"note": "A relaxation energy is a rough one, from an extended curve.", "level_above_valence_band_eV": 0.1, "distance_u½Å": 1.55, "relaxation_energies_eV": [0.35, 0.49], "barriers_eV": {"electron": 2.42, "hole": 0.06}, "cross_sections_at_300_K_cm²": {"electron": "under 1e-24", "hole": 5e-15}}}, "host_crystal": {"primitive_cell_Å": ["3.1839 0.0000 0.0000", "-1.5920 2.7574 0.0000", "0.0000 0.0000 5.1846"], "supercell_matrix": [[3, -1, 1], [-2, -3, 2], [1, -2, -2]], "nearest_image_Å": 12.6, "means_over_directions_in_r²SCAN": {"optical_permittivity": 5.43, "static_permittivity": 9.95, "mean_longitudinal_optical_phonon_meV": 91}, "masses_of_one_band_and_valley_in_HSE06": {"electron": {"density_of_states": 0.2, "harmonic_mean": 0.2}, "hole": {"density_of_states": 1.4, "harmonic_mean": 0.51}}}, "notes_on_the_results": {"notes_with_values_in_HSE06_unless_they_name_another_method": ["In r²SCAN the level lies outside the gap, so one of the two charges would give up its carrier to a band.", "In r²SCAN part of the carrier's orbital lies far from the defect's middle, so its values may depend on the cell's size."]}, "run_times": ["HSE06 relaxation and search for lower electronic states in our DFT code, 3 runs (156 atoms): 17 to 27 s each on one H200.", "HSE06 in our DFT code: both charges' relaxations, the points of both curves, and the searches for lower electronic states, 3 runs (72 to 312 atoms): 74 to 463 s each on one H200.", "HSE06 relaxation of the perfect supercell, and band edges in the primitive cell, in our DFT code, 2 runs (156 to 312 atoms): 19 to 22 s each on one H200.", "HSE06 electron–phonon couplings with the band edges in our DFT code, 2 runs (156 to 312 atoms): 106 to 489 s each on one H200.", "DD-r²SCAN in our DFT code: both charges' relaxations, the points of both curves, and the searches for lower electronic states (156 atoms): 192 s on one H200.", "DD-r²SCAN relaxation of the perfect supercell, and band edges in the primitive cell, in our DFT code (156 atoms): 17 s on one H200.", "HISS in our DFT code: both charges' relaxations, the points of both curves, and the searches for lower electronic states (156 atoms): 199 s on one H200.", "HISS relaxation of the perfect supercell, and band edges in the primitive cell, in our DFT code (156 atoms): 28 s on one H200.", "r²SCAN in our DFT code: both charges' relaxations, the points of both curves, and the searches for lower electronic states (156 atoms): 314 s on 32 vCPUs (AMD EPYC).", "r²SCAN relaxation of the perfect supercell, and band edges in the primitive cell, in our DFT code (156 atoms): 12 s on one H200.", "HSE06 relaxation of the perfect supercell, and band edges in the primitive cell, in our DFT code (72 atoms): 15 s on one H100."]}